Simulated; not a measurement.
{"formula": "ZnS", "space_group": "F-43m", "property": "sound speeds, the Debye temperature, and rough estimates of the thermal conductivity", "method": {"name": "Christoffel's equation for sound, starting from the crystal as relaxed in r²SCAN", "program": "dft", "run_in": "r²SCAN", "by_quantity": ["Debye temperature, longitudinal speed of sound, transverse speed of sound: r²SCAN, from the elastic constants"], "in_general": "The elastic constants, from strained cells in the ground state's own method, give the speeds and the Debye temperature. Cahill's model gives the conductivity of a glass, and Slack's formula a rough one for the crystal, with no scattering calculated and the anharmonicity guessed from Poisson's ratio. In our test on 51 measured crystals, with r²SCAN's elastic constants, Slack's was typically off by a factor of 2.6, either way. The ground state's own program gives the stresses. Our own scripts fit the elastic constants to them, and apply the published formulas."}, "values": {"longitudinal_sound_speed_of_a_polycrystal_in_km/s": 5.53, "shear_sound_speed_of_a_polycrystal_in_km/s": 2.94, "Debye_mean_of_the_sound_speeds_in_km/s": 3.25, "highest_sound_speed_in_any_direction_in_km/s": 5.93, "lowest_sound_speed_in_any_direction_in_km/s": 2.29, "acoustic_impedance_of_a_polycrystal_in_MRayl": 22.8, "Debye_temperature_from_the_elastic_constants_in_K": 359, "least_lattice_thermal_conductivity_at_300_K_by_Cahill's_model_in_W/(m_K)": 0.79, "lattice_thermal_conductivity_at_300_K_by_Slack's_formula_in_W/(m_K)": 12.4}, "structure": {"cell": {"a": 5.39}, "sites": [["Zn", "4a", 0, 0, 0], ["S", "4c", 0.25, 0.25, 0.25]], "relaxed_in": "r²SCAN", "starting_structure": "a measured one from the Crystallography Open Database"}, "notes_on_the_results": {"notes": ["Sound, from the elastic constants by the DFT code's r²SCAN: in a polycrystal 5.53 km/s lengthwise and 2.94 in shear, from a bulk modulus of 78.5 GPa, a shear modulus of 35.8 GPa and a density of 4.13 g/cm³. Its acoustic impedance is 22.8 MRayl.", "The three waves' speeds in km/s are 5.10, 3.48 and 3.48 along a. Over all directions they range from 2.29 to 5.93.", "Debye temperature: 359 K, from a mean speed of 3.25 km/s, which is over the single crystal's directions and weights the slowest waves most.", "Cahill's model gives 0.79 W/(m K) at 300 K for the conductivity that its lattice would have as a glass, which is roughly the least that it could have.", "Slack's formula gives 12 W/(m K) at 300 K, for 2 atoms in the primitive cell and a Grüneisen parameter of 1.79, which is only guessed from Poisson's ratio, 0.30. No scattering of phonons was calculated."]}, "run_times": {"this_calculation": ["r²SCAN relaxation in a fixed cell for the elastic constants, 2 runs (2 atoms, 432 k-points, 3 steps): 7 to 14 s each on 4 vCPUs (Intel Xeon)."]}}